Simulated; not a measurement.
{"formula": "ThOS", "space_group": "P4/nmm", "property": "an insulator's quasiparticle gap, as photoemission measures it", "method": {"name": "a repeat of G₀W₀, starting from the crystal as relaxed in r²SCAN", "program": "Our DFT code for the ground state", "settings": {"start": "r²SCAN"}, "as_run": ["VASP couldn't repeat G₀W₀ from r²SCAN. VASP has no PAW file for GW of Th."], "the_first_calculation_in_general": "One step of many-body perturbation theory corrects a starting functional's band edges for screened exchange and correlation. Excitons, phonons and spin–orbit coupling, which usually lower absorption edges, are left out. Started from r²SCAN it averaged 0.1 eV above 24 simple solids' measured gaps, and started from HSE06 0.3, scattering by 0.2. From r²SCAN, shallow filled d levels left gaps too narrow, by 1.4 eV in CuCl and 0.5 in ZnO, probably partly because our basis is incomplete. Our DFT code calculates the quasiparticle levels. Our own scripts extrapolate them in plane waves and k-points, interpolate the corrections onto the crystal's denser bands, and for heavy atoms may estimate spin–orbit coupling from its effect in r²SCAN."}, "values": {}, "structure": {"origin_choice": 2, "cell": {"a": 3.977, "c": 6.772}, "sites": [["Th", "2c", 0.25, 0.25, 0.1995], ["O", "2a", 0.75, 0.25, 0], ["S", "2c", 0.25, 0.25, 0.6393]], "relaxed_in": "r²SCAN", "starting_structure": "a measured one from the Crystallography Open Database"}, "notes_on_the_results": {"notes": ["VASP couldn't repeat G₀W₀ from r²SCAN. VASP has no PAW file for GW of Th."]}}